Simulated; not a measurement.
{"formula": "La3CoAlS7", "space_group": "P6_3", "property": "effective masses", "method": {"name": "r²SCAN without spin–orbit coupling or phonons, as the bare bands' conductivity masses, averaged over each edge's carriers at 300 K", "program": "The DFT code and BoltzTraP2 26.3.1"}, "notes": ["A carrier's mass is the harmonic mean over directions.", "The distance to the next band is the least at one k-point, among the states within 0.1 eV of the edge.", "The moments are held in their order, which a real crystal may have lost at 300 K. Another order, even of nearly the same energy, can halve or double a heavy mass.", "Values are capped at 50 mₑ. A heavier mass is only rough, and the interpolation's noise can make it far too light.", "The remaining notes are on the crystal's structure and ground state.", "r²SCAN can choose the wrong magnetic order, or give one to a crystal that really has none."], "caution": "Some of these results are doubtful; see the notes after them.", "structure": {"cell": {"a": 10.153, "c": 6.128}, "sites": [["La", "6c", 0.1438, 0.3742, 0], ["Co", "2a", 0, 0, 0.292], ["Al", "2b", "1/3", "2/3", 0.4225], ["S", "2b", "1/3", "2/3", 0.7845], ["S", "6c", 0.0892, 0.2271, 0.5614], ["S", "6c", 0.1003, 0.5791, 0.2786]], "relaxed_in": "r²SCAN", "starting_structure": "a calculated one from the Materials Project"}, "values": {"electron_mass_mₑ": 35, "electron_masses_by_direction_mₑ": {"in the ab plane": "over 50", "along c": 17}, "electron_density_of_states_mass_mₑ": 9.0, "effective_density_of_conduction_states_at_300_K_per_cm3": 6.7e+20, "distance_to_the_next_conduction_band_of_its_spin_eV": 0.52, "hole_mass_mₑ": 6.3, "hole_masses_by_direction_mₑ": {"in the ab plane": 7.6, "along c": 4.7}, "hole_density_of_states_mass_mₑ": 6.0, "effective_density_of_valence_states_at_300_K_per_cm3": 3.7e+20, "distance_to_the_next_valence_band_of_its_spin_eV": 0.0}, "ground_state": {"method": "r²SCAN", "program": "dft", "energy_above_hull_meV_per_atom": 7, "magnetic_order": "antiferromagnetic"}, "notes_on_the_results": {"notes": ["Electrons: 77 mₑ in the ab plane and 17.0 along c, with a harmonic mean of 35.3. Their density-of-states mass, with all bands and valleys, is 8.97 mₑ. At the edge's own wavevector, the next band of its spin lies 0.55 eV higher. Among the states within 0.1 eV of the edge, that vertical distance falls to about 0.52 eV.", "The gap of these bands, 0.83 eV, is well under HSE06's, 2.59, but HSE06 can overstate the gaps of such compounds, so either may be the nearer.", "The magnetic cell is twice as large as the crystal's primitive cell. That folds the bands, so the next band can be the same one, brought from another wavevector.", "The remaining notes are on the crystal's structure and ground state.", "In its magnetic order, a distortion shifts atoms by up to 0.04 Å, which is averaged out in the structure that is given.", "Without a U, the gap in r²SCAN of a compound with moments on an open d shell can be several times too narrow."], "on_the_method": {"known_error": "We have no test on magnets or on bands as narrow as its electrons' and holes', whose masses depend strongly on the functional, and whose real carriers often hop as small polarons."}}, "run_times": {"this_property": ["r²SCAN single point with band energies, 6 runs (48 atoms, 48 k-points, spin-polarised): from 3.6 min (bands at 14 k-points) to 23 min (bands at 160 k-points) on 16 vCPUs, summing to 73 min.", "BoltzTraP2, band interpolation and Boltzmann transport (48 atoms, 18 bands, 78 irreducible k-points): 5 s on 4 vCPUs (AMD EPYC).", "Together these used 19 vCPU-hours."]}}